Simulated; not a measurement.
{"material": "amorphous Ti₀.₆Si₀.₄O₂ on GaN", "family": "amorphous insulators on GaN and silicon carbide", "design": {"channel": "GaN", "host": "Ti", "guest": "Si", "share": 0.4, "nitrogen": 0}, "what": "one cell of amorphous Ti₀.₆Si₀.₄O₂", "formula": "Ti21O70Si14", "method": "Quenched from the melt with the learned potential PET-MAD, which also gave the vibrations, and relaxed with its cell in r²SCAN (our DFT code). The gap with vibrations is from one snapshot, so its difference from the gap at rest is noisy. A gap is at Γ. It passes over one filled level for every 20 anions, and up to as many empty ones that are spread over fewer than ten atoms. The optical permittivity is from r²SCAN in VASP.", "check_against_measurements": {"summary": "Barriers for holes were compared with 18 photoemission values from three groups, mostly of simple oxides on GaN. A change of insulator within one group's values was 0.63 eV off, against 1.03 eV for predicting no change, but among the metal oxides alone it was hardly better than predicting no change. Barriers for electrons failed the same check (1.6 eV off, no better than no change), and oxynitrides, the interface's own dipole and the other properties are unchecked.", "properties": {"barrier for holes": {"bar": "missed, with an error in a change of 0.63 eV, where 0.5 was allowed and predicting no change gives 1.03", "least_change_taken_as_resolved": "0.65 eV"}}, "failed": {"barrier for electrons": "an error in a change of 1.63 eV, against a bar of 0.50 and 1.60 for predicting no change"}}, "known_limit": "Against 12 measured cases on GaN and SiC, ten of this method's conduction edges were within about 0.8 eV, as often high as low. MgO's was about 3 eV too low, and that of an oxide of Al and Ti 1.5 eV too high. So a change in the barrier for electrons between insulators was no better than predicting none.", "caveats": ["By our own rule, a cell is partly crystallised if its cations' strongest Bragg peak is over half a perfect crystal's. Glassy ones have 0.15 to 0.4 of it, and some lie between.", "The hybrid's gaps of these glasses can miss those of real films by about 2 eV either way. Silica's is 9.9 eV against a measured 8.9 (Afanas'ev and Stesmans, 2000), and MgO's barriers on GaN are 2.3 eV for holes and 0.1 for electrons, against a measured 1.2 and 2.8 (Supardan and colleagues, 2019)."], "quench_ps": 13.8, "partly_crystallised": false, "density_g_cm3": 2.631, "optical_permittivity_zz": 3.096, "gap_ev": {"r2scan": 3.79, "hse06": 5.03, "dielectric_dependent_pbe0": 6.537, "dielectric_dependent_pbe0_with_vibrations": 6.335}, "cations": {"Si": {"anions_around": 4.0, "median_bond_angstrom": 1.618}, "Ti": {"anions_around": 4.952, "median_bond_angstrom": 1.867}}, "largest_force_left_ev_angstrom": 0.04, "structure_from_learned_potential": {"lattice_angstrom": [[11.699, 0.0, 0.0], [0.0, 11.699, 0.0], [0.0, 0.0, 11.699]], "sites_fractional": [["Si", 0.594, 0.1533, 0.2646], ["O", 0.1883, 0.9613, 0.4078], ["O", 0.8473, 0.3736, 0.752], ["Si", 0.9431, 0.377, 0.6504], ["O", 0.5928, 0.0385, 0.5366], ["O", 0.1429, 0.3035, 0.8963], ["O", 0.3423, 0.074, 0.5013], ["O", 0.5066, 0.2591, 0.927], ["O", 0.6004, 0.6187, 0.0522], ["O", 0.6889, 0.8338, 0.4515], ["O", 0.6843, 0.3965, 0.9497], ["O", 0.1702, 0.1308, 0.6168], ["O", 0.0274, 0.5331, 0.1571], ["O", 0.0785, 0.5308, 0.3768], ["Ti", 0.717, 0.9882, 0.4445], ["Si", 0.9151, 0.1687, 0.4789], ["Ti", 0.5989, 0.4116, 0.6095], ["O", 0.1944, 0.1643, 0.2933], ["Si", 0.8752, 0.6936, 0.7792], ["Ti", 0.9731, 0.0401, 0.0737], ["O", 0.3158, 0.9146, 0.6551], ["Si", 0.8346, 0.2447, 0.2359], ["Ti", 0.4093, 0.8567, 0.989], ["O", 0.3943, 0.69, 0.6636], ["O", 0.8592, 0.8234, 0.8264], ["O", 0.2812, 0.7524, 0.4875], ["O", 0.2866, 0.3767, 0.7455], ["Ti", 0.8147, 0.4481, 0.8851], ["O", 0.4019, 0.2142, 0.6397], ["O", 0.4133, 0.522, 0.1519], ["O", 0.4339, 0.0175, 0.964], ["O", 0.866, 0.9269, 0.3596], ["Ti", 0.196, 0.1297, 0.4478], ["Si", 0.1642, 0.403, 0.803], ["O", 0.3139, 0.5753, 0.3568], ["Ti", 0.6552, 0.7541, 0.1016], ["O", 0.6203, 0.27, 0.5593], ["O", 0.9999, 0.8779, 0.0037], ["O", 0.5112, 0.1401, 0.1545], ["Ti", 0.4408, 0.1533, 0.0191], ["Si", 0.1312, 0.6601, 0.8492], ["O", 0.8185, 0.0808, 0.521], ["Si", 0.8679, 0.8738, 0.9548], ["Ti", 0.3178, 0.9018, 0.4809], ["Ti", 0.2106, 0.4604, 0.3982], ["Ti", 0.0315, 0.9322, 0.3499], ["O", 0.512, 0.199, 0.3668], ["Ti", 0.3395, 0.6454, 0.2145], ["O", 0.6966, 0.2387, 0.2279], ["O", 0.4484, 0.7387, 0.25], ["Ti", 0.3665, 0.6258, 0.5224], ["Ti", 0.133, 0.8182, 0.0825], ["Si", 0.3326, 0.7927, 0.7319], ["Ti", 0.206, 0.2683, 0.1823], ["O", 0.7006, 0.5198, 0.5681], ["O", 0.9195, 0.4872, 0.571], ["O", 0.1755, 0.712, 0.2028], ["O", 0.7854, 0.7953, 0.0317], ["O", 0.8034, 0.5993, 0.8522], ["O", 0.8356, 0.6432, 0.4314], ["O", 0.1277, 0.7042, 0.979], ["O", 0.4118, 0.8284, 0.8384], ["O", 0.2099, 0.7466, 0.7748], ["O", 0.6566, 0.037, 0.3089], ["O", 0.0306, 0.7842, 0.376], ["O", 0.9055, 0.7087, 0.2223], ["O", 0.4542, 0.4446, 0.5555], ["O", 0.6809, 0.7535, 0.2586], ["Ti", 0.3255, 0.3624, 0.5988], ["O", 0.2368, 0.3028, 0.4768], ["O", 0.174, 0.529, 0.8561], ["O", 0.8347, 0.6866, 0.6482], ["O", 0.2589, 0.1165, 0.8317], ["O", 0.8475, 0.0095, 0.9793], ["O", 0.0279, 0.0932, 0.4407], ["O", 0.4684, 0.4824, 0.9367], ["O", 0.5098, 0.6579, 0.4596], ["O", 0.0863, 0.1072, 0.991], ["O", 0.0672, 0.3945, 0.707], ["O", 0.8998, 0.1418, 0.1665], ["O", 0.3841, 0.6894, 0.0284], ["O", 0.0083, 0.6595, 0.7878], ["O", 0.2531, 0.5063, 0.551], ["Si", 0.189, 0.1791, 0.9331], ["Ti", 0.8263, 0.7687, 0.3414], ["O", 0.0542, 0.9466, 0.1931], ["O", 0.2626, 0.8866, 0.051], ["O", 0.5755, 0.4017, 0.76], ["O", 0.0732, 0.3144, 0.124], ["Si", 0.5567, 0.3838, 0.8948], ["O", 0.8731, 0.2397, 0.3681], ["Ti", 0.5116, 0.1622, 0.5183], ["Si", 0.822, 0.5844, 0.5546], ["Ti", 0.5526, 0.7742, 0.3752], ["Si", 0.9767, 0.4146, 0.1118], ["O", 0.5496, 0.8532, 0.0591], ["O", 0.2492, 0.3869, 0.2596], ["O", 0.2821, 0.2039, 0.0423], ["O", 0.8688, 0.3684, 0.1853], ["Si", 0.4684, 0.5772, 0.0365], ["O", 0.9455, 0.2605, 0.5773], ["O", 0.4545, 0.89, 0.4138], ["Ti", 0.297, 0.0909, 0.6776], ["Ti", 0.0417, 0.6425, 0.2693], ["O", 0.934, 0.4279, 0.9801]]}, "structure_after_r2scan": {"lattice_angstrom": [[11.516, 0.04, 0.019], [0.04, 11.455, 0.031], [0.019, 0.031, 12.05]], "sites_fractional": [["Si", 0.5892, 0.1615, 0.2646], ["O", 0.182, 0.9571, 0.4126], ["O", 0.8534, 0.369, 0.7561], ["Si", 0.9471, 0.3775, 0.655], ["O", 0.5843, 0.0378, 0.5282], ["O", 0.1525, 0.3055, 0.8995], ["O", 0.3405, 0.0747, 0.4972], ["O", 0.5044, 0.2581, 0.9244], ["O", 0.6006, 0.6082, 0.0642], ["O", 0.6875, 0.8348, 0.4486], ["O", 0.6862, 0.3921, 0.9458], ["O", 0.1655, 0.1249, 0.6148], ["O", 0.0445, 0.5308, 0.1433], ["O", 0.0722, 0.5214, 0.3664], ["Ti", 0.7135, 0.992, 0.4404], ["Si", 0.9098, 0.1762, 0.4757], ["Ti", 0.5963, 0.4118, 0.6125], ["O", 0.203, 0.1571, 0.2942], ["Si", 0.8708, 0.7007, 0.7888], ["Ti", 0.9691, 0.0457, 0.0779], ["O", 0.324, 0.9133, 0.6508], ["Si", 0.8312, 0.2536, 0.2387], ["Ti", 0.4151, 0.8548, 0.9819], ["O", 0.4022, 0.6872, 0.6583], ["O", 0.8479, 0.8294, 0.8414], ["O", 0.2757, 0.7495, 0.4914], ["O", 0.2938, 0.3853, 0.7454], ["Ti", 0.8211, 0.4418, 0.8875], ["O", 0.3953, 0.2146, 0.636], ["O", 0.4007, 0.5165, 0.1413], ["O", 0.4477, 0.0176, 0.9568], ["O", 0.8644, 0.9313, 0.3559], ["Ti", 0.1935, 0.1323, 0.4471], ["Si", 0.1687, 0.4026, 0.8041], ["O", 0.3148, 0.5726, 0.3556], ["Ti", 0.6539, 0.7472, 0.1119], ["O", 0.6172, 0.2713, 0.5564], ["O", 0.9961, 0.8776, 0.0144], ["O", 0.5062, 0.1434, 0.1577], ["Ti", 0.4467, 0.151, 0.0192], ["Si", 0.134, 0.6678, 0.8469], ["O", 0.8153, 0.0839, 0.5182], ["Si", 0.8621, 0.8733, 0.9679], ["Ti", 0.3168, 0.9009, 0.4802], ["Ti", 0.2089, 0.4549, 0.3939], ["Ti", 0.0295, 0.9372, 0.3426], ["O", 0.5063, 0.2069, 0.3652], ["Ti", 0.3372, 0.639, 0.2165], ["O", 0.6911, 0.2512, 0.2276], ["O", 0.4548, 0.7289, 0.2438], ["Ti", 0.3678, 0.6237, 0.5221], ["Ti", 0.1409, 0.8216, 0.0791], ["Si", 0.343, 0.792, 0.7289], ["Ti", 0.2153, 0.2593, 0.1836], ["O", 0.7024, 0.5209, 0.5772], ["O", 0.9274, 0.4997, 0.5902], ["O", 0.179, 0.7154, 0.1972], ["O", 0.7882, 0.7863, 0.0447], ["O", 0.8087, 0.5967, 0.8591], ["O", 0.838, 0.6529, 0.4512], ["O", 0.1377, 0.7128, 0.9729], ["O", 0.4217, 0.8277, 0.833], ["O", 0.2176, 0.7474, 0.7709], ["O", 0.6553, 0.0434, 0.308], ["O", 0.0214, 0.782, 0.3591], ["O", 0.8923, 0.6767, 0.2325], ["O", 0.4489, 0.4473, 0.559], ["O", 0.6833, 0.7544, 0.2636], ["Ti", 0.3172, 0.3657, 0.6], ["O", 0.2306, 0.3002, 0.4749], ["O", 0.1669, 0.5312, 0.8543], ["O", 0.8255, 0.6958, 0.6628], ["O", 0.2549, 0.1115, 0.8284], ["O", 0.8384, 0.0109, 0.9934], ["O", 0.0247, 0.1019, 0.4337], ["O", 0.4702, 0.4853, 0.9322], ["O", 0.5112, 0.6534, 0.4546], ["O", 0.081, 0.106, 0.9864], ["O", 0.076, 0.3811, 0.7068], ["O", 0.8959, 0.1467, 0.1726], ["O", 0.3877, 0.6915, 0.0196], ["O", 0.0084, 0.6775, 0.7906], ["O", 0.245, 0.5067, 0.5439], ["Si", 0.1905, 0.1742, 0.9326], ["Ti", 0.8322, 0.7664, 0.3481], ["O", 0.0571, 0.955, 0.1929], ["O", 0.2696, 0.8963, 0.0465], ["O", 0.5751, 0.3976, 0.759], ["O", 0.0788, 0.3038, 0.127], ["Si", 0.5578, 0.383, 0.8907], ["O", 0.8639, 0.249, 0.3689], ["Ti", 0.5037, 0.1655, 0.5124], ["Si", 0.8225, 0.5927, 0.5706], ["Ti", 0.5518, 0.7722, 0.3702], ["Si", 0.9845, 0.4101, 0.1097], ["O", 0.5522, 0.8502, 0.0605], ["O", 0.2533, 0.381, 0.2613], ["O", 0.2836, 0.1926, 0.0399], ["O", 0.8749, 0.3769, 0.1882], ["Si", 0.4671, 0.5747, 0.0347], ["O", 0.9419, 0.2685, 0.5715], ["O", 0.4483, 0.8899, 0.4016], ["Ti", 0.2933, 0.0882, 0.6772], ["Ti", 0.0399, 0.6344, 0.2601], ["O", 0.9396, 0.4157, 0.9821]]}, "run_times": ["r²SCAN and HSE06 on the channel's crystal in our DFT code (4 atoms): 11 s on 16 vCPUs (Intel Xeon).", "melt, quench and vibrations of the glass with PET-MAD, 6 runs (105 atoms): 3,016 to 3,149 s each on 4 vCPUs (AMD EPYC).", "r²SCAN relaxation of the glass in our DFT code, 6 runs (105 atoms): 225 to 812 s each on 16 vCPUs (AMD EPYC, Intel Xeon).", "levels of the glass in our DFT code, once with HSE06 and twice with dielectric-dependent PBE0, 6 runs (105 atoms): 251 to 456 s each on 16 vCPUs (AMD EPYC, Intel Xeon).", "melt and quench of the insulator on the channel with PET-MAD, 10 runs (291 atoms): 1,363 to 3,841 s each on 16 vCPUs (AMD EPYC).", "r²SCAN relaxation of the stack in our DFT code, 10 runs (381 atoms): 324 to 1,009 s each on 16 vCPUs (AMD EPYC, Intel Xeon)."]}